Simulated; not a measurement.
{"formula": "Ce2Te4O11", "space_group": "C2/c", "property": "band gap", "method": {"name": "HSE06, without phonons or spin–orbit coupling", "program": "dft", "known_error": "We have no test on such magnets, and in our tests on 44 magnetic insulators of 3d metals HSE06 missed the measured gap by 0.7 eV on average."}, "notes": ["The least direct gap is taken within one spin.", "HSE06's band edges were sought on its k-mesh, at points where the ground state's bands lie at or near their edges, and where its own levels pointed to a narrower gap. So a place that symmetry doesn't fix is usually taken from those bands, and is only rough.", "Spin–orbit coupling, which is left out, splits a partly filled f shell, and may change this gap markedly.", "Coordinates of k are in the reciprocal axes of the conventional cell.", "The remaining notes are on the crystal's structure and ground state.", "r²SCAN+U can choose the wrong magnetic order, or give one to a crystal that really has none."], "caution": "The crystal's structure or ground state is in some doubt; see the notes after the results.", "values": {"band_gap_eV": 3.03, "gap_type": "indirect", "valence_top_at": "Γ", "conduction_bottom_at": "near k = (1, 0.4, 0)", "least_direct_gap_eV": 3.07, "least_direct_gap_at": "near k = (0, 0.4, 0)", "band_gap_with_spin_orbit_eV": null, "sizes_of_the_largest_moments_within_atomic_spheres_μB": {"Ce": 0.94}}, "structure": {"cell": {"a": 12.784, "b": 5.29, "c": 16.475, "beta": 105.34}, "sites": [["Ce", "8f", 0.1182, 0.2467, 0.0376], ["Te", "8f", 0.1186, 0.2267, 0.7014], ["Te", "8f", 0.1315, 0.2194, 0.3724], ["O", "4e", 0, 0.6522, 0.25], ["O", "8f", 0.0262, 0.0932, 0.6018], ["O", "8f", 0.0751, 0.3773, 0.4536], ["O", "8f", 0.1437, 0.4494, 0.1705], ["O", "8f", 0.2058, 0.042, 0.9414], ["O", "8f", 0.2517, 0.4268, 0.3722]], "relaxed_in": "r²SCAN+U (U = 1 eV on Ce)", "starting_structure": "a measured one from the Crystallography Open Database"}, "ground_state": {"method": "r²SCAN+U", "program": "dft", "energy_above_hull_meV_per_atom": 0, "band_gap_eV": 1.49, "band_gap_with_spin_orbit_eV": 1.43, "magnetic_order": "ferromagnetic", "kind_of_order_is_decided_in_this_method": false}, "notes_on_the_results": {"notes": ["Both edges belong to the majority spin.", "HSE06 with spin–orbit coupling isn't set up here for magnets. The change that the coupling makes in r²SCAN+U would leave a gap of 2.96 eV, but what it does to this partly filled shell there needn't hold in HSE06.", "The remaining notes are on the crystal's structure and ground state.", "The magnetic order is undecided, since the lowest states are too close to rank with confidence."]}, "run_times": {"this_property": ["HSE06 single point with band energies (34 atoms, 15 k-points, bands at 7 k-points, spin-polarised): 26 min on 32 vCPUs (AMD EPYC)."]}}